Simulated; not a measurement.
{"formula": "NiIr3", "space_group": "I4/mmm", "property": "core-level shift in X-ray photoemission", "of": {"line": "Ni 2p", "reference": "NiAl, in space group 221"}, "method": {"name": "r²SCAN without spin–orbit coupling, with a core electron lifted to the Fermi level on one atom in a supercell of 64 atoms, and the valence electrons relaxed (ΔSCF). Our own script subtracts the reference crystal's result", "program": "VASP 6.6.1", "known_error": "Our only tests on magnets were ten lines of Fe, Co, Ni, NiO, Co₃Sn₂S₂, CuBi₂O₄ and VN (to which r²SCAN gives moments), of which divalent Cu's lay 1.5 eV below the measured one, and the others from 0.7 below to 0.4 above, while in ionic oxides without moments most lines were about 1 eV too high."}, "notes": ["A positive shift is a higher binding energy than the reference's. The initial-state part is from the level's depth in the ground state, and the screening part is positive where the hole is screened less well than in the reference. Satellites, vibrations and surfaces are left out.", "The level's depth is from the crystal's own cell, and the screening part from two runs of the supercell with the same settings, with the hole and without. There the hole's atom is a species of its own, and the others may have softer PAW files.", "The reference was calculated at its measured structure.", "The remaining notes are on the crystal's structure and ground state.", "r²SCAN can give a metal moments that are too large, or that the real one lacks, and can choose the wrong order."], "caution": "Some of these results are doubtful; see the notes after them.", "structure": {"cell": {"a": 3.769, "c": 7.561}, "sites": [["Ni", "2a", 0, 0, 0], ["Ir", "2b", 0, 0, 0.5], ["Ir", "4d", 0, 0.5, 0.25]], "relaxed_in": "r²SCAN", "starting_structure": "a calculated one from the Materials Project"}, "values": {"binding_energy_from_the_fermi_level_eV": 852.2, "binding_energy_shift_eV": -0.6, "initial_state_part_eV": 0.11, "screening_part_eV": -0.71, "counted_from": "the Fermi level", "reference_counted_from": "the Fermi level"}, "ground_state": {"method": "r²SCAN", "program": "our DFT code", "energy_above_hull_meV_per_atom": 18, "magnetic_order": "ferromagnetic"}, "notes_on_the_results": {"notes": ["The spins were started in the crystal's ferromagnetic order. The reference, NiAl, is calculated with no moments allowed, so any shift includes what the moments themselves do. The calculated moment on Ni, if it is real, would split the line into a multiplet. That is left out, since the level is averaged over both spins, so a spectrum's tallest peak may lie elsewhere. The hole changes its atom's valence moment from 0.7 to 0.1 μB. A real line then has satellites, and this is the energy of its best screened part."]}, "run_times": {"this_property": ["VASP, r²SCAN ground state with its core levels, 2 runs: 33 s (2 atoms, 8,788 k-points) and 7.5 min (4 atoms, 3,888 k-points, spin-polarised) on 16 vCPUs.", "VASP, r²SCAN ΔSCF core-level binding energy from a ground state and a core-hole run, 2 runs: 3.7 min (32 atoms, 4×4×4 k-mesh) and 43 min (64 atoms, 3×3×3 k-mesh, spin-polarised) on 16 vCPUs (AMD EPYC).", "Together these used 15 vCPU-hours.", "Its runs, timed or not, include those on its reference."]}}